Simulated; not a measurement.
{"formula": "K3CeCu2Cl9", "space_group": "C2/m", "property": "orbital make-up of the electronic states", "method": {"name": "r²SCAN+rVV10, with Löwdin's projections of the states", "program": "our DFT code", "known_error": "In our tests on 61 crystals, our DFT code and VASP agreed within 0.05 eV on a centre and 1 point on a share nine times in ten, but another choice of orbitals often changes a share by 10 to 60% of itself, and typically moves a centre by 0.1 eV, or by 0.3 for an early metal's d and 0.7 for a metal's p."}, "notes": ["Our DFT code projects the states on free atoms' orbitals, made orthogonal by Löwdin's method, and our own script averages over energy, so counts and shares are approximate.", "A shell's centre is the mean energy of the middle 80% of its filled states, over all its element's atoms, and its marks are the means around their 10% and 90% points. Its count includes its share of the bonds, so a formally empty shell has one too.", "Energies are from the Fermi level, and states are counted down to −12 eV, or −17 for K 3p, Ce 5d and Cl 3p. A shell may have gaps between its marks, so its centre is a mean and needn't be a level. Weight in a distant band can pull a mark far out, and the centre too.", "Densities of states are of both spins, and are converged to about 5%, except beside narrow peaks and in dips. Those at the Fermi level are averaged over about 0.1 eV, so beside a steep edge they take in its tail.", "The empty d shell of K isn't projected on, though those of Ca, Sr and Ba are. So the other atoms' figures take in part of that weight, and can read up to about a fifth higher than they would beside one of those three.", "The rest of the states lies in shells that aren't named, such as most elements' outer s, or in no orbital, as between the atoms. Most metals' empty p shells aren't projected on, so their neighbours' counts and shares take in part of that weight.", "The d shell of Ce is wide enough to take in part of the neighbours' states, so its weight in the filled states and at the Fermi level can be too high.", "These states are calculated without spin–orbit coupling, which would split Ce 4f.", "The remaining notes are on the crystal's structure and ground state.", "r²SCAN leaves the 4f electron of trivalent Ce at the Fermi level, which can make an insulator a metal. A partly filled 4f shell has several states in r²SCAN, and a calculation can end in one that is up to 0.1 eV per atom above the lowest. r²SCAN binds monovalent Cu in halides too weakly against divalent Cu and the metal, by 0.3 to 0.5 eV for each Cu atom in our tests against measurement. So it makes the real CuCl, CuBr and CuI unstable, and halides with less Cu too stable.", "Without a U, r²SCAN+rVV10 can turn an insulating oxide or halide with moments into a metal.", "r²SCAN+rVV10 can give a metal moments that are too large, or that the real one lacks, and can choose the wrong order."], "structure": {"cell": {"a": 12.62, "b": 6.922, "c": 8.951, "beta": 92.74}, "sites": [["K", "2a", 0, 0, 0], ["K", "4i", 0.3298, 0, 0.7207], ["Ce", "2c", 0, 0, 0.5], ["Cu", "4i", 0.3347, 0, 0.1407], ["Cl", "2b", 0, 0.5, 0], ["Cl", "4e", 0.25, 0.25, 0], ["Cl", "4i", 0.1483, 0, 0.2976], ["Cl", "8j", 0.1074, 0.2644, 0.6675]], "relaxed_in": "r²SCAN+rVV10", "starting_structure": "a calculated one from the Alexandria database"}, "values": {"filled_shells": {"K 3p": {"electrons_per_atom": 6.0, "centre_eV": -13.76, "lower_mark_eV": -13.8, "upper_mark_eV": -13.7}, "Ce 5d": {"electrons_per_atom": 1.8, "centre_eV": null, "lower_mark_eV": null, "upper_mark_eV": -2.8}, "Ce 4f": {"electrons_per_atom": 1.3, "centre_eV": -0.61, "lower_mark_eV": -3.5, "upper_mark_eV": 0.0}, "Cu 3d": {"electrons_per_atom": 9.6, "centre_eV": -1.61, "lower_mark_eV": -3.9, "upper_mark_eV": -0.7}, "Cl 3p": {"electrons_per_atom": 5.6, "centre_eV": -3.6, "lower_mark_eV": -5.0, "upper_mark_eV": -2.2}}, "states_at_the_fermi_level_per_eV_per_atom": null, "mean_states_per_eV_per_atom_in_ranges_from_the_fermi_level": {"−1.5 to 0 eV": 0.66, "−0.3 to 0 eV": 0.32, "0 to 0.3 eV": 0.19, "0 to 1.5 eV": 0.18}, "shares_at_the_fermi_level_percent": {"Ce 4f": 73, "Cu 3d": 18, "Cl 3p": 8, "the rest": 1}, "states_at_the_fermi_level_per_eV_per_atom_of_its_element": null}, "ground_state": {"method": "r²SCAN+rVV10", "program": "our DFT code", "energy_above_hull_meV_per_atom": 66, "magnetic_order": "ferromagnetic"}, "notes_on_the_results": {"notes": ["Part of Ce 5d lies far down, among the s bands, which pull its lower mark down to −15.9 eV, and can pull its centre too, which comes out at −5.90 eV, so neither is given as a value.", "No value is given for the states at the Fermi level, since the states vary too steeply with energy there for an average to describe them.", "Within 1.5 eV of the Fermi level the density of states, per eV and atom and averaged over about 0.1 eV, is highest (1.96) at −1.45 eV. It stays above half of that from −1.68 to −1.23 eV, which reaches beyond those 1.5 eV. Unaveraged, it is under 0.002, as in a gap or a very light band, from about +0.45 to +0.95 eV.", "The remaining notes are on the crystal's structure and ground state.", "The crystal's relaxation began in space group P-3m1 with 15 atoms in the primitive cell, and didn't keep that symmetry.", "The ground state's Fermi level lies about 0.4 eV below a gap of about 0.6 eV, with 1 hole between them for every 15 atoms."]}, "run_times": {"this_property": ["Our DFT code, r²SCAN+rVV10 single point with density of states (30 atoms, 6×6×6 k-mesh, 11×11×11 k-mesh for the density of states, spin-polarised): 26 min on 16 vCPUs (Intel Xeon)."]}}